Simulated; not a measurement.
{"title": "A matched pair for the selective deposition of Mo: Mo(C₆H₆)₂, with no inhibitor, on oxidised Ru and on SiO₂", "precursor": "Mo(C₆H₆)₂ [bis(benzene)molybdenum]", "co-reactant": "H₂ [hydrogen]", "series": ["Selective deposition: Mo(C₆H₆)₂ [bis(benzene)molybdenum], with no inhibitor, on two surfaces. The first is each member in turn, and the second is amorphous SiO₂ with 4.1 OH per nm²", "Selective deposition: each precursor, with no inhibitor, on two surfaces. The first is a disordered RuO₂ layer on Ru(0001), with 3.8 OH per nm² (a model of ruthenium's native oxide), and the second is amorphous SiO₂ with 4.1 OH per nm²"], "method": "Plane-wave PAW DFT, on periodic slabs. Learned potentials quenched any glass and proposed the poses and paths, and r²SCAN+rVV10 refined the lowest, so it gives the structures, bond lengths and charges. The other functionals' energies are single points on those structures, with hybrids only where the slab has a gap. A lower pose or path may exist, and only a few sorts of first reaction were searched.", "known_errors": "Such calculations failed our test of whether they predict a measured selectivity. A kinetic rule, which we fixed beforehand, turned their energies into a call of growth on one surface, on the other, or with no selectivity. It was right for 22 of 50 published cases (44%), where always saying “no selectivity” is right for 25. Of the 25 selective cases it got 6 and had 3 backwards, and it called 9 of the other 25 selective. Where all the functionals agreed it was right for 19 of 38. On 24 further cases it got 11, as does that same guess. This tests the slabs, the energies and that rule together, and says nothing of any one energy's accuracy. The simpler comparisons of rates that are given here weren't tested themselves, and neither they nor the methods' agreement should be read as a forecast of whether or where a film grows. Each surface is one small, ideal patch, which is taken to stay as it is. A rate is that of the most reactive site that was found, however scarce, so a face with few such sites can seem as reactive as one with many. Steps, grain boundaries, dirt, later reactions, the precursor's decomposition in the gas and the growth of nuclei are left out, so a ratio of first steps' rates isn't a film's selectivity. This method's transition states missed our check against measurements: r²SCAN+rVV10 put 18 of 19, mostly of small molecules on silicon and metals, lower against the gas than experiments do, and was off by 0.38 eV on average (76% of their mean size, or 3.7 decades in a rate at 250 °C), and rev-vdW-DF2 by 0.30 eV (59%). A second check judged r²SCAN+rVV10's mean errors by pass marks that we fixed beforehand. Its measurements are mostly of small molecules, and its desorptions mostly of weakly bound ones, near 200 K. The 55 free-energy barriers to desorption from metals were 22% off, mostly too high, which passes, but is no better than guessing one value for all (rev-vdW-DF2 was 30% off, mostly too low, and misses). Without Au and Ag r²SCAN+rVV10's error is 32%, which would miss. The 31 on bare oxides and graphite were 18% off, which passes (rev-vdW-DF2 was 29% off, and misses). The 20 prefactors of desorption were 1.5 decades off, mostly too high, which only just passes, but is no better than guessing one value for all. The 16 free-energy barriers to a first reaction on metals were 26% off, mostly too low, which misses (rev-vdW-DF2 was 26% off, mostly too low, and misses). The 14 free-energy barriers to a layer's decomposition on metals were 51% off, mostly too high, which misses, and is no better than guessing one value for all (rev-vdW-DF2 was 50% off, and misses). The worst was four times too high, in a perfect layer that left its fragments no free site, and 3 more layers gave no value. The 10 chances that a precursor reacts at a collision were 4.2 decades off, too high in 8, which misses, and is no better than guessing one value for all (rev-vdW-DF2 was 4.0 decades off, too high in 8, and misses). About half of those references are our estimates from the dose that saturates a face, whereas the calculation is for its best site. The 12 chances that H₂ or CH₄ reacts at a collision with a metal were 1.6 decades off, too high in 12, which passes (rev-vdW-DF2 was 1.0 decades off, too high in 10, and passes). The 43 full layers' densities were 27% off, which misses. On metals the outcome was right for 42 of 43 molecules that react on heating, and 18 of 27 that leave whole, which misses. Another 5 of its slowest cases hadn't ended. No rate was checked for a precursor of Mo, Ru or Hf, on a native oxide, or for any precursor on a layer. The SiO₂ slab isn't in its lowest form. The values here count from the slab as it was prepared, unless they say otherwise.", "definitions": "Energies are electronic ones, in eV, with no zero-point term. A binding energy, a top and a reaction energy count from the surface and the molecule apart, and are negative where they lie lower. A reaction's top is its highest saddle, or what stands in for one, and its products may lie higher still. Its barrier is that top above the whole molecule's bound state, as it's given. No barrier was searched between that state and the gas or a path's start, so the desorption barrier is taken as the binding's size. A reaction's values are those of the site where its path was followed, and its product may lie lower at another. A table of the fastest reaction's rates takes each method's own fastest at each temperature. A star marks what is bound to the surface, and ·H a molecule or ligand that has taken up a hydrogen.", "rates": {"about": "Rates are by transition-state theory, from each named method's energies on r²SCAN+rVV10's structures, with a value for each temperature. The spread is the range of the methods' logarithms. rev-vdW-DF2 and optB88-vdW are close kin, so their agreement shows little. Gases are ideal, with their translation, rigid rotation, symmetry number and spin. Calculated vibrations are r²SCAN+rVV10's harmonic ones, of the whole molecule and of the surface's light atoms that it engages. A small imaginary one counts as real, and any under 50 cm⁻¹ is raised to that. Estimated vibrations come from a rule of ours, which turns a gas's rigid motions into soft vibrations and is fitted to calculated ones, so their prefactors are only typical ones. On 919 calculated states, most of them outside that fit, it misses the free energy's thermal part by 12% on average (about 13-fold in a rate at 280 °C), and by far more with bulky ligands, so it's shifted to match a like calculated state where there is one. Where H₂ meets a precursor's fragment, the estimate for a top or an added product is instead the median of the like calculated ones, which misses those by 7% on average. Every site is taken to cover 0.2 nm², to match the calculated one, to ignore its neighbours and to trap each molecule that strikes it while it's empty. Desorption follows from that by detailed balance. “At once” marks a constant over kT/h, about 10¹³ s⁻¹, where this theory fails and no spread is given. A reaction's rate is how fast an unreacted site is converted for good, if that were its only reaction. A product can fall back until its by-product leaves, or until a further step uses it up, which is assumed to take a second. Only the time that a site spends unreacted is counted, unless a reaction's note says otherwise, so a rate can exceed that step's. The rate includes the wait for a molecule, so it can't exceed the collisions, and methods that all reach that limit may still differ on the barrier. Tunnelling, other conformers and a weakly bound molecule's free gliding are left out, so the spread isn't the whole error. These are single steps on an ideal face, and not rates of growth.", "celsius": [150, 250, 350], "pressures_Pa": {"precursor": 10, "co-reactant": 100}}, "surfaces": {"oxidised Ru": {"is": "a disordered RuO₂ layer on Ru(0001), with 3.8 OH per nm² (a model of ruthenium's native oxide)", "note": "This is one patch of 1.6 nm², whose sites differ from each other and from other patches', and it has many forms of much the same energy. Its thickness and oxygen content were set, and not calculated. In r²SCAN+rVV10 some of its Ru have weak moments, which weren't checked against a measurement.", "work_function_eV": {"r²SCAN+rVV10": 5.54}}, "SiO₂": {"is": "amorphous SiO₂ with 4.1 OH per nm²", "note": "This is one patch of 1.5 nm² of one glass, whose sites differ from each other and from other patches'. It has strained small rings, and hollows about 5 Å deep.", "slab's_band_edges_from_the_vacuum_eV": {"r²SCAN+rVV10": {"highest_filled": -8.15, "lowest_empty": -1.93}, "HSE06-D3(BJ)": {"highest_filled": -9.09, "lowest_empty": -1.75}}}}, "precursor_on_the_clean_surfaces": {"oxidised Ru": {"cell": "1.57 nm², 132 atoms before the gas, 1×1 k-points and 540 eV", "doubts": ["Some of these results are doubtful; see the notes after them."], "whole_molecule": {"held_by": "its charge, as an ion, with no bond or hydrogen bond, going by distances", "shortest_distances_Å": {"its H to the face's Ru": 2.81}, "bader_charge_of_the_bound_molecule_e": 0.92, "binding_energy_eV": {"r²SCAN+rVV10": -2.12, "rev-vdW-DF2": -1.67, "optB88-vdW": -2.0, "spread": "0.45 eV (21%)"}, "vibrations": "calculated", "desorption": {"log10_prefactor_per_second_at_250_C": 16.4, "log10_rate_constant_per_second": {"r²SCAN+rVV10": [-7.1, -2.6, 0.4], "rev-vdW-DF2": [-1.8, 1.7, 4.1], "optB88-vdW": [-5.7, -1.5, 1.4], "spread": [5.3, 4.3, 3.7]}}}, "fastest_reaction_by_r²SCAN+rVV10_at_250_C": {"doubts": ["Its top is the highest structure on the lowest way through all that DFT's search calculated, and may be no true saddle.", "Some of these results are doubtful; see the notes after them."], "sort": "loss of its C₆H₆ to the gas", "lengths_at_its_top_Å": {"Mo–C, parting": 2.35, "Mo–O, forming": 2.31}, "barrier_eV": {"r²SCAN+rVV10": 0.97, "rev-vdW-DF2": 0.96, "optB88-vdW": 0.94, "spread": "0.03 eV (3%)"}, "top_eV": {"r²SCAN+rVV10": -1.15, "rev-vdW-DF2": -0.7, "optB88-vdW": -1.06, "spread": "0.45 eV (39%)"}, "reaction_energy_with_the_by_product_in_the_gas_eV": {"r²SCAN+rVV10": -4.28, "rev-vdW-DF2": -3.7, "optB88-vdW": -4.0, "spread": "0.58 eV (14%)"}, "desorption_barrier_of_the_by_product_eV": {"r²SCAN+rVV10": 0.47, "rev-vdW-DF2": 0.34, "optB88-vdW": 0.57, "spread": "0.23 eV (49%)"}, "vibrations": "calculated", "log10_prefactor_per_second_at_250_C": 12.5, "notes_on_the_results": {"doubts": ["An approximate top stands in for its transition state, so its rate is rough.", "A stretch of that way, between two like minima, has no located saddle, and a higher one may lie there.", "Bonds other than its own changed too, and the energies include that."]}}, "note_on_the_rates": "They take the molecule to wait as the bound ion, whose coverage isn't known. An empty site's rate, which is an upper limit, has a log10 of 4.2 at 250 °C in r²SCAN+rVV10.", "log10_rate_of_the_fastest_reaction_per_site_per_second": {"r²SCAN+rVV10": [0.9, 3.1, 4.0], "rev-vdW-DF2": [1.0, 3.2, 4.0], "optB88-vdW": [1.3, 3.3, 4.1], "spread": [0.4, 0.2, 0.1]}, "other_reactions": [{"doubts": ["Its top is the highest structure on the lowest way through all that DFT's search calculated, and may be no true saddle.", "Some of these results are doubtful; see the notes after them."], "r²SCAN+rVV10": {"top_eV": -1.15, "reaction_energy_eV": -2.47}, "notes_on_the_results": {"doubts": ["At 250 °C its product mostly falls back.", "Its path passes through a minimum at -2.50 eV in r²SCAN+rVV10, and its rate includes the wait there, with another state's vibrations standing in for that minimum's. At 250 °C its product mostly returns to that minimum, so that wait rests on the assumed further step, and would be shorter if that is quicker.", "A stretch of that way, between two like minima, has no located saddle, and a higher one may lie there.", "Its reaction energy is that of a lower form of the product, to which no way was calculated."]}}, {"notes_on_the_results": {"doubts": ["No path was found."]}}, {"notes_on_the_results": {"doubts": ["No path was found."]}}], "notes_on_the_results": {"doubts": ["The bound molecule is an ion, with a Bader charge of +0.9 e and no bond to the face. Its periodic images repel it, so a lone one would bind more strongly.", "The lowest pose, at -2.66 eV in r²SCAN+rVV10, has one of the molecule's own bonds open. It isn't taken as the bound molecule, as a reaction's path opens such a bond on its way. That can be easy, and a molecule that settles in that pose is held more firmly, and may face higher barriers, than is given.", "No result was reached for scission of its Mo–C₆H₆ bond, which might be fast.", "No result was reached for addition of the face's O–H to its C₆H₆ ligand and its Mo, which might be fast."]}}, "SiO₂": {"cell": "1.45 nm², 101 atoms before the gas, 1×1 k-points and 540 eV", "whole_molecule": {"held_by": "no bond or hydrogen bond, going by distances", "shortest_distances_Å": {"its Mo to the face's H": 2.81}, "bader_charge_of_the_bound_molecule_e": 0.11, "binding_energy_eV": {"r²SCAN+rVV10": -1.07, "rev-vdW-DF2": -0.94, "optB88-vdW": -1.21, "HSE06-D3(BJ)": -1.13, "ωB97M-V": -1.14, "spread": "0.27 eV (25%)"}, "vibrations": "calculated", "desorption": {"log10_prefactor_per_second_at_250_C": 16.7, "log10_rate_constant_per_second": {"r²SCAN+rVV10": [5.6, 7.7, 9.2], "rev-vdW-DF2": [7.2, 9.0, 10.2], "optB88-vdW": [4.0, 6.5, 8.1], "HSE06-D3(BJ)": [4.9, 7.2, 8.7], "ωB97M-V": [4.8, 7.1, 8.6], "spread": [3.2, 2.5, 2.1]}}}, "fastest_reaction_by_r²SCAN+rVV10_at_250_C": {"equation": "O–H* + Mo(C₆H₆)₂ → O–Mo(C₆H₆)(C₆H₆·H)*", "doubts": ["Some of these results are doubtful; see the notes after them."], "sort": "addition of the face's O–H to its C₆H₆ ligand and its Mo", "lengths_at_its_top_Å": {"O–H, parting": 3.29, "H–C, forming": 2.34, "Mo–O, forming": 2.79}, "bader_charge_of_the_gas's_atoms_at_its_end_e": 0.84, "barrier_eV": {"r²SCAN+rVV10": 1.08, "rev-vdW-DF2": 0.95, "optB88-vdW": 0.79, "HSE06-D3(BJ)": 1.28, "ωB97M-V": 1.22, "spread": "0.49 eV (45%)"}, "top_eV": {"r²SCAN+rVV10": 0.0, "rev-vdW-DF2": 0.01, "optB88-vdW": -0.42, "HSE06-D3(BJ)": 0.15, "ωB97M-V": 0.07, "spread": "0.57 eV"}, "reaction_energy_eV": {"r²SCAN+rVV10": -1.01, "rev-vdW-DF2": -0.96, "optB88-vdW": -1.34, "HSE06-D3(BJ)": -0.91, "ωB97M-V": -0.94, "spread": "0.43 eV (43%)"}, "vibrations": "calculated", "log10_prefactor_per_second_at_250_C": 12.3, "notes_on_the_results": {"doubts": ["By r²SCAN+rVV10 at 250 °C its product mostly falls back, so its rate rests on the assumed further step, and would be higher if that is quicker.", "Another proposed path, which might be lower, came to nothing in DFT.", "Its reaction energy is that of a lower form of the product, to which no way was calculated."]}}, "log10_rate_of_the_fastest_reaction_per_site_per_second": {"r²SCAN+rVV10": [-3.1, -5.2, -6.6], "rev-vdW-DF2": [-3.7, -5.7, -7.0], "optB88-vdW": [0.4, -2.0, -4.0], "HSE06-D3(BJ)": [-4.4, -6.2, -7.5], "ωB97M-V": [-4.0, -5.9, -7.2], "spread": [4.8, 4.2, 3.5]}, "other_reactions": [{"equation": "Mo(C₆H₆)₂ → Mo(C₆H₆)* + C₆H₆", "no_result": "DFT followed it, but its top, its product or its rate was unsound, so its values are left out. As calculated it wasn't clearly faster than those that are given, though it might be."}]}}, "co_reactant_on_the_clean_surface": {"oxidised Ru": {"cell": "1.57 nm², 132 atoms before the gas, 1×1 k-points and 540 eV", "whole_molecule": {"held_by": "no bond or hydrogen bond, going by distances", "shortest_distances_Å": {"its H to the face's Ru": 1.98}, "its_most_stretched_bond": "H–H, by 6%", "bader_charge_of_the_bound_molecule_e": 0.08, "binding_energy_eV": {"r²SCAN+rVV10": -0.27, "rev-vdW-DF2": -0.15, "optB88-vdW": -0.15, "spread": "0.12 eV (44%)"}, "vibrations": "calculated", "desorption": {"log10_rate_constant_per_second": {"r²SCAN+rVV10": ["at once", "at once", "at once"], "rev-vdW-DF2": ["at once", "at once", "at once"], "optB88-vdW": ["at once", "at once", "at once"]}}}, "fastest_reaction_by_r²SCAN+rVV10_at_250_C": {"equation": "OH* + H₂ → H* + H₂O", "sort": "condensation of its H–H with the face's O–H group", "lengths_at_its_top_Å": {"H–H, parting": 0.86, "H–O, forming": 1.56, "Ru–H, forming": 1.87}, "barrier_eV": {"r²SCAN+rVV10": 0.54, "rev-vdW-DF2": 0.55, "optB88-vdW": 0.61, "spread": "0.07 eV (13%)"}, "top_eV": {"r²SCAN+rVV10": 0.27, "rev-vdW-DF2": 0.4, "optB88-vdW": 0.46, "spread": "0.19 eV (70%)"}, "reaction_energy_with_the_by_product_in_the_gas_eV": {"r²SCAN+rVV10": 0.39, "rev-vdW-DF2": 0.43, "optB88-vdW": 0.5, "spread": "0.11 eV (28%)"}, "desorption_barrier_of_the_by_product_eV": {"r²SCAN+rVV10": 1.27, "rev-vdW-DF2": 1.13, "optB88-vdW": 1.16, "spread": "0.14 eV (11%)"}, "vibrations": "calculated", "log10_prefactor_per_second_at_250_C": 12.2}, "log10_rate_of_the_fastest_reaction_per_site_per_second": {"r²SCAN+rVV10": [-0.8, 0.0, 0.5], "rev-vdW-DF2": [-2.4, -1.3, -0.6], "optB88-vdW": [-3.0, -1.8, -1.0], "spread": [2.2, 1.8, 1.5]}, "other_reactions": [{"equation": "H₂ → H* + H*", "r²SCAN+rVV10": {"top_eV": -0.2, "reaction_energy_eV": -0.72}, "notes_on_the_results": {"doubts": ["At 250 °C its product mostly falls back."]}}]}}, "co_reactant_on_what_the_precursor_leaves_at_250_C": {"SiO₂": {"the_fragment": "It's the product of O–H* + Mo(C₆H₆)₂ → O–Mo(C₆H₆)(C₆H₆·H)*. The fragment is taken as given. By r²SCAN+rVV10 at 250 °C and 10 Pa it forms at 10^-0.2 s⁻¹ for each site, and falls back at 10^5.0 s⁻¹. That first reaction has doubts of its own. ·H₂ marks a ligand that has taken up two hydrogens. An atom that is called the face's may be the fragment's.", "cell": "1.45 nm², 126 atoms before the gas, 1×1 k-points and 540 eV", "whole_molecule": {"held_by": "no bond or hydrogen bond, going by distances", "shortest_distances_Å": {"its H to the face's H": 2.26}, "bader_charge_of_the_bound_molecule_e": 0.0, "binding_energy_eV": {"r²SCAN+rVV10": -0.09, "rev-vdW-DF2": -0.09, "optB88-vdW": -0.11, "HSE06-D3(BJ)": -0.11, "ωB97M-V": -0.11, "spread": "0.02 eV"}, "vibrations": "calculated", "desorption": {"log10_rate_constant_per_second": {"r²SCAN+rVV10": ["at once", "at once", "at once"], "rev-vdW-DF2": ["at once", "at once", "at once"], "optB88-vdW": ["at once", "at once", 13.1], "HSE06-D3(BJ)": ["at once", "at once", 13.1], "ωB97M-V": ["at once", "at once", 13.1]}}}, "fastest_reaction_by_r²SCAN+rVV10_at_250_C": {"equation": "Mo(C₆H₆)(C₆H₆·H)* + H₂ → MoH(C₆H₆)(C₆H₆·H)* + H*, with that H on an atom that held the fragment, and then MoC₁₂H₁₄ leaves to the gas", "doubts": ["Some of these results are doubtful; see the notes after them."], "sort": "scission of its H–H bond across the fragment's bond to the face", "lengths_at_its_top_Å": {"H–H, parting": 0.75, "H–O, forming": 2.28, "Mo–H, forming": 2.45}, "barrier_eV": {"r²SCAN+rVV10": 0.69, "rev-vdW-DF2": 0.68, "optB88-vdW": 0.68, "HSE06-D3(BJ)": 0.66, "ωB97M-V": 0.68, "spread": "0.03 eV (4%)"}, "top_eV": {"r²SCAN+rVV10": 0.59, "rev-vdW-DF2": 0.6, "optB88-vdW": 0.57, "HSE06-D3(BJ)": 0.55, "ωB97M-V": 0.57, "spread": "0.05 eV (8%)"}, "reaction_energy_with_the_by_product_in_the_gas_eV": {"r²SCAN+rVV10": 1.17, "rev-vdW-DF2": 1.15, "optB88-vdW": 1.54, "HSE06-D3(BJ)": 1.14, "ωB97M-V": 1.25, "spread": "0.40 eV (34%)"}, "desorption_barrier_of_the_by_product_eV": {"r²SCAN+rVV10": 1.28, "rev-vdW-DF2": 1.19, "optB88-vdW": 1.52, "HSE06-D3(BJ)": 1.42, "ωB97M-V": 1.37, "spread": "0.33 eV (26%)"}, "vibrations": "calculated and estimated", "log10_prefactor_per_second_at_250_C": 11.7, "notes_on_the_results": {"doubts": ["Its by-product was taken away and the rest relaxed. A short scan of any bond that held it met nothing harder than the reaction itself, but no saddle was searched for, so the rate is an upper limit.", "A path with a saddle 0.29 eV lower was passed over, for its poorer product or its other stages."]}}, "log10_rate_of_the_fastest_reaction_per_site_per_second": {"r²SCAN+rVV10": [-4.4, -2.1, -0.9], "rev-vdW-DF2": [-4.2, -2.1, -1.0], "optB88-vdW": [-8.2, -5.2, -2.9], "HSE06-D3(BJ)": [-4.1, -1.8, -0.6], "ωB97M-V": [-5.3, -2.5, -0.9], "spread": [4.1, 3.4, 2.3]}, "other_reactions": [{"equation": "Mo(C₆H₆)(C₆H₆·H)* + H₂ → Mo(C₆H₆·H)(H₂)* + C₆H₆, with further changes of bonds, with the co-reactant's H–H bond parted", "doubts": ["Some of these results are doubtful; see the notes after them."], "r²SCAN+rVV10": {"top_eV": 1.06, "reaction_energy_with_the_by_product_in_the_gas_eV": 1.17}, "notes_on_the_results": {"doubts": ["Its top is a constrained structure, and no saddle.", "Bonds other than its own changed too, and the energies include that."]}}, {"equation": "Mo(C₆H₆)(C₆H₆·H)* + H₂ → MoH(C₆H₆)* + C₆H₆·H₂", "doubts": ["Some of these results are doubtful; see the notes after them."], "r²SCAN+rVV10": {"top_eV": 0.84, "reaction_energy_with_the_by_product_in_the_gas_eV": 1.67}, "notes_on_the_results": {"doubts": ["One of its bonds parts where no saddle was located, so its saddle is that of another stage."]}}]}}, "comparison": {"about": "These are calculated steps on ideal slabs, and no forecast of whether or where a film grows, even where the methods agree. A rule that we built on such steps called 22 of 50 published cases of selective deposition rightly (44%), where always saying “no selectivity” gets 25. What follows comes from the same states as the rates above. The precursor's uptake is how often an empty site gains it for at least a second. Where the bound molecule stays that long, every collision is assumed to count, less any that a calculated saddle before that state turns back. Otherwise it's the collisions times the chance of its likeliest reaction that leaves its central atom there. It has a range where a product can fall back or carry that atom off, or where the whole molecule, if it ignored its neighbours, would fill most sites but leaves within a second, as the further step that uses that state up takes a second or no time. Where r²SCAN+rVV10 has a by-product leave within that second, its calculated exit is the further step, and gives no range.", "log10_of_the_precursor's_uptake_on_oxidised Ru_over_that_on_SiO₂": {"r²SCAN+rVV10": ["4.4 to 7.3", "4.4 to 9.4", "4.4 to 10.7"], "rev-vdW-DF2": ["4.5 to 7.9", "4.5 to 9.8", "4.4 to 11.1"], "optB88-vdW": ["0.0 to 3.4", "0.5 to 6.2", "1.0 to 8.1"], "spread": [4.5, 4.0, 3.4]}, "at_250_C": "By r²SCAN+rVV10, on oxidised Ru the precursor binds by 2.1 eV and stays, and is assumed to be taken up at every collision, which is an upper limit, as any barrier on its way in is left out. On oxidised Ru it has no bond, and is held only as an ion (+0.9 e), so that binding probably weakens as more arrive, and no hybrid checked it. On SiO₂ the precursor is taken up by reacting (O–H* + Mo(C₆H₆)₂ → O–Mo(C₆H₆)(C₆H₆·H)*), at about 10^-5 s⁻¹, or at about 10^0 s⁻¹ if that product, which can fall back, is used up at once. On SiO₂ that reaction may have an easier way than the one that is given, so the rate may be too low. Its calculated uptake is at least tenfold faster on oxidised Ru by r²SCAN+rVV10 and rev-vdW-DF2, but left undecided between the two by optB88-vdW."}}